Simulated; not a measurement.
{"formula": "NaCaBe2(BO3)2F", "space_group": "Cc", "property": "large polarons", "method": {"name": "r²SCAN, by Fröhlich's model and Feynman's solution of it, from the band masses, the Born charges and the vibrations at Γ", "program": "dft", "known_error": "In our tests on six simple semiconductors and halides, the electrons' coupling lay within 20% of the value that follows from measurements in five (listed by Devreese, arXiv:cond-mat/0004497) and was half of it in CuCl (whose measured phonon we took from memory), and holes, edges of d or f bands and compounds of Pb, Bi or Po weren't tested."}, "notes": ["Masses are in electron masses, at the polar phonons' energy from each band edge, and α is the Fröhlich coupling. The model leaves out short-range forces, which can trap a carrier whatever its α.", "Here k is in the reciprocal vectors of the cell that is given.", "The remaining notes are on the crystal's structure and ground state.", "The gap in r²SCAN is typically 20 to 30% too narrow, by our tests."], "caution": "Some of these results are doubtful; see the notes after them.", "structure": {"cell": {"a": 4.625, "b": 8.007, "c": 14.153, "beta": 89.69}, "sites": [["Na", "4a", 0, 0.005, 0], ["Ca", "4a", 0.0119, 0.01, 0.2511], ["Be", "4a", 0.0072, 0.3189, 0.1135], ["Be", "4a", 0.0354, 0.3399, 0.8892], ["B", "4a", 0.0266, 0.3188, 0.3625], ["B", "4a", 0.4896, 0.1529, 0.1399], ["O", "4a", 0.1464, 0.4749, 0.3672], ["O", "4a", 0.1956, 0.1797, 0.3771], ["O", "4a", 0.2407, 0.2035, 0.8386], ["O", "4a", 0.2811, 0.3303, 0.6271], ["O", "4a", 0.3101, 0.2829, 0.1664], ["O", "4a", 0.3665, -0.0032, 0.1314], ["F", "4a", 0.1085, 0.3078, 0.0018]], "relaxed_in": "r²SCAN", "starting_structure": "a measured one from the Crystallography Open Database"}, "values": {"electron_frohlich_coupling": 3.1, "electron_polaron_binding_meV": 213, "electron_polaron_mass_m_e": 1.1, "hole_frohlich_coupling": 9.22, "hole_polaron_binding_meV": null, "hole_polaron_mass_m_e": null, "mean_longitudinal_polar_phonon_meV": 65}, "ground_state": {"method": "r²SCAN", "program": "dft", "energy_above_hull_meV_per_atom": 13, "magnetic_order": "none"}, "notes_on_the_results": {"notes": ["ε∞ is 2.55 and ε₀ is 7.62, and 1/ε∞ − 1/ε₀, as a mean over directions, is 0.260. The longitudinal polar modes that screen most lie between 21 and 174 meV. One mean stands for them only roughly.", "Electrons, at Γ: the conductivity mass is 0.58, and α uses ⟨√m⟩² = 0.58. Summed over the polar modes, α is 3.10, and with a mean phonon of 66 meV the length √(ħ/2mω) is 10.0 Å. The polaron is bound by 213 meV, and its mass is 1.1.", "Holes, at the zone-boundary point k = (0.5, 0.5, 0): the conductivity mass is 3.3, and α uses ⟨√m⟩² = 4.8. Summed over the polar modes, α is 9.22, and with a mean phonon of 63 meV the length √(ħ/2mω) is 3.5 Å. The polaron is bound by 756 meV, and its mass is 1000. With the band's anisotropy, the coupling is taken to add to the polaron's mass as α = 12.21 would in a round band. By direction and band, the masses run from about 1.7 to 57 or more, so one mass stands for them only roughly. The polaron's binding and mass count as no value, since so strongly coupled a carrier may well trap itself and hop, which a large polaron's model doesn't describe. Another valley at a point near k = (0.08, 1, 0.43), 0.11 eV further from the gap, is left out."]}, "run_times": {"this_property": ["r²SCAN DFPT Γ-point phonons, permittivity and Born charges with their ground state (26 atoms, 42 k-points, further k-points of its own for the field's response): 88 s on 16 vCPUs (AMD EPYC).", "r²SCAN single point with band energies, 4 runs (26 atoms, 42 k-points): from 9 s (bands at 20 k-points) to 40 s (bands at 189 k-points) on 16 vCPUs (AMD EPYC), summing to 82 s.", "r²SCAN single point with band energies (26 atoms, 42 k-points, bands at 16 k-points): 37 s on 4 vCPUs (AMD EPYC).", "Together these used 48 vCPU-minutes."]}}